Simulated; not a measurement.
{"formula": "PaTeClO6", "space_group": "Imma", "property": "relaxed structure and formation energy", "method": {"name": "r²SCAN", "program": "dft", "known_error": "On compounds of Pa to Cm in our tests, with or without rVV10, it missed over 50 measured formation enthalpies by 0.07 to 0.08 eV per atom and 147 volumes by 2.2% on average. Its competing phases and elements may have used any of our builds. Put on one zero, their energies agreed within 0.13 meV per atom in nine of ten, but about one magnetic run in fifty ended in another state."}, "notes": ["A learned potential took the relaxation's first steps, and DFT finished it. No distortion of lower symmetry was looked for, except any that an order of spins or orbitals brings, so the crystal may be unstable against one.", "The values with spin–orbit coupling rest on a further run, with no atom moved. All the others leave it out. With Pa to Cm we haven't tested the coupling's effect on the formation energy against measurement, and it can differ much between functionals and between programs.", "The hull is built from a list of measured and predicted phases of these elements, in the same method. Most of those were relaxed by a learned potential and then loosely by DFT, which in a few left the potential's cell as it was.", "In our tests the cohesive energies of Th to Cm missed by up to 1 eV per atom.", "A label such as O1 counts that element's sites, in the structure's order.", "Our list of phases has no other structure of this formula, so none was compared.", "Few compounds of Pa have been made, so a missing competing phase is likelier than usual.", "Protactinium has no stable isotope, so this crystal is radioactive.", "Where empty 5f levels set the gap, that in r²SCAN can be far narrower than a hybrid functional's, and we haven't tested it against measurement."], "structure": {"cell": {"a": 7.229, "b": 8.684, "c": 10.422}, "sites": [["Pa", "4a", 0, 0, 0], ["Te", "4c", 0.25, 0.25, 0.25], ["Cl", "4e", 0, 0.25, 0.7407], ["O", "4e", 0, 0.25, 0.3156], ["O", "4e", 0, 0.25, 0.9028], ["O", "16j", 0.1946, 0.0951, 0.1253]], "relaxed_in": "r²SCAN", "before_relaxation": {"source": "a calculated one from the Alexandria database", "space_group": "Imma", "cell": {"a": 7.309, "b": 8.753, "c": 10.532}, "sites": [["Pa", "4a", 0, 0, 0], ["Te", "4c", 0.25, 0.25, 0.25], ["Cl", "4e", 0, 0.25, 0.7427], ["O", "4e", 0, 0.25, 0.3187], ["O", "4e", 0, 0.25, 0.9038], ["O", "16j", 0.1935, 0.0942, 0.1247]]}}, "values": {"formation_energy_eV_per_atom": -1.856, "energy_above_hull_meV_per_atom": 90, "cohesive_energy_eV_per_atom": 4.86, "band_gap_eV": 2.36, "gap_is_direct": true, "least_direct_gap_eV": 2.36, "density_g_per_cm3": 4.98, "volume_Å3_per_atom": 18.17, "magnetic_order": "none", "formation_energy_with_spin_orbit_eV_per_atom": -1.86, "band_gap_with_spin_orbit_eV": 2.41, "least_direct_gap_with_spin_orbit_eV": 2.41, "dimensions_of_bonding": 3, "is_polar": false, "nearest_neighbours_Å": {"Cl–O": 1.69, "Te–O": 1.91, "Pa–O": 2.09}, "neighbours": {"Pa": "6 O (4 at 2.09 and 2 at 2.40 Å) [PaO₆ octahedron, uneven bonds, angles 85 to 95°]", "Te": "6 O (4 at 1.91 and 2 at 1.93 Å) [TeO₆ octahedron]", "Cl": "1 O at 1.69 Å", "O1": "2 Te at 1.93 Å (139° apart)", "O2": "1 Cl at 1.69 Å and 2 Pa at 2.40 Å", "O3": "1 Te at 1.91 Å and 1 Pa at 2.09 Å"}, "lowest_mixture_of_other_formulas": [{"formula": "Pa2TeO8", "space_group": "C2/m", "share_of_atoms": 0.611, "formation_energy_eV_per_atom": -2.825, "structure_is_from": "Alexandria"}, {"formula": "TeO3", "space_group": "R-3c", "share_of_atoms": 0.222, "formation_energy_eV_per_atom": -0.932, "structure_is_from": "the Materials Project"}, {"formula": "Cl2", "space_group": "Cmce", "share_of_atoms": 0.111, "formation_energy_eV_per_atom": -0.108, "structure_is_from": "the Materials Project"}, {"formula": "O2", "space_group": "C2/m", "share_of_atoms": 0.056, "formation_energy_eV_per_atom": -0.028, "structure_is_from": "the Materials Project"}], "energy_above_that_mixture_meV_per_atom": 90}, "notes_on_the_results": {"notes": ["Through its 6 O, Pa shares corners with 2 Pa (Pa–O–Pa 130°) and 4 Te. Through its 6 O, Te shares corners with 4 Pa and 2 Te (Te–O–Te 139°). That count leaves out Cl.", "The formation energy is relative to tetragonal Pa, trigonal Te, Cl₂ molecules and O₂ molecules.", "No moments survive from a start with parallel spins.", "The band gap is direct, at the zone-boundary point k = (0, 0, 1). Here k is in the reciprocal axes of the conventional cell."]}, "run_times": {"relaxation_and_ground_state": ["The learned potential PET-MAD, first guess at the structure, which DFT may not use (18 atoms): 10 s on 4 vCPUs (AMD EPYC).", "r²SCAN single point, 3 runs (18 atoms): from 9 s (3×3×3 k-mesh) to 26 s (5×5×5 k-mesh) on 4 vCPUs (Intel Xeon), summing to 58 s.", "r²SCAN relaxation (18 atoms, 32 k-points, 6 steps): 42 s on 4 vCPUs (Intel Xeon).", "r²SCAN single point with band energies (18 atoms, 32 k-points, bands at 51 k-points): 9 s on 16 vCPUs (Intel Xeon).", "r²SCAN single point with band energies (18 atoms, 32 k-points, bands at 10 k-points): 24 s on 4 vCPUs (Intel Xeon).", "r²SCAN+SOC single point with band energies (18 atoms, 3×3×3 k-mesh, bands at 8 k-points): 7 s on 16 vCPUs (AMD EPYC).", "Together these used 13 vCPU-minutes."]}}